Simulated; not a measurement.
{"material": "amorphous HfSiO₄", "defect": "Cd in place of Si", "method": "These results are calculated by density functional theory, in the hybrid HSE06 unless a key names another functional. The film is modelled by 6 periodic cells, with no surface, which were chosen from 8 for a low energy, a wide gap and few dangling bonds. First the learned potential PET-MAD-S 1.6 quenched them from the melt at about 70 K/ps, with springs to keep hot anions from pairing. r²SCAN then aged each by keeping whichever of over 100 local disturbances lowered it, and r²SCAN+rVV10 relaxed it to zero stress. Plain r²SCAN then relaxed its atoms once more. Each site is a random Si atom of a cell. The film only relaxes about the defect, and isn't melted or annealed with it, so an impurity that was there during growth may be bonded otherwise. Our plane-wave PAW DFT code relaxed each charge at fixed volume and spin, first in r²SCAN (500 eV) from distorted starts and from the neighbouring charges' structures, and then in HSE06 (450 eV) from the best of those, at Γ. Spin–orbit coupling and zero-point motion are left out. Charged cells have Kumagai and Oba's correction, and vertical levels that of Gake et al., both in our own code, with the film's dielectric constants from perturbation theory in r²SCAN, at Γ in one to three of its cells.", "known_error": "In our tests, mostly on vacancies, H and main-group guests in oxides and nitrides, a site's thermodynamic level in HSE06 moved by 0.05 eV in VASP at the same structures (root mean square), by 0.2 in a cell four times as large, and by 0.2 with 60% more starts, which moved a mean of six sites by 0.1. Most hardly moved, and a few by 1 eV or more. Those starts moved HSE06's vertical levels by 0.4 eV, and formation energies in both HSE06 and r²SCAN by 0.2, apart from two sites in Si₃N₄. Where we compared them, HSE06's gaps of such cells lay from about 1.5 eV under measured ones (SiO₂ and AlN) to about 1 over (Nb₂O₅), so whether a level near an edge is in a real film's gap isn't settled.", "check_against_measurements": "In HSE06, eleven vertical levels in amorphous oxides were 0.9 eV from measured absorption, photoemission and detrapping energies (root mean square), which misses our bar of 0.6, though an absorption also has the attraction that these leave out. The error in a change was 1.2 eV, against 2.1 for predicting none. HSE06's thermodynamic levels in two silicate glasses failed against redox potentials in melts: under 80% of pairs were in order, and changes were worse than predicting none. A melt compensates each charge and these cells don't, and the errors follow the defect's charge, by about 1 eV for each unit.", "definitions": "A level is the Fermi level at which two relaxed charges are equal in energy, whatever barrier lies between them. A vertical level keeps the atoms of its first charge, and has no attraction between electron and hole. Each method's edges are its own highest filled and lowest empty levels of the same cell with nothing added. They can be tail states, and they and the film's own traps can lie on the miscoordinated atoms that a fast quench leaves. U is the level at which a charge gains an electron less that at which it loses one. It is given only at sites where every carrier is on or beside the defect, and the spin on the Cd changes in both steps with no bond between anions made or broken, so its mean needn't be the difference of the mean levels. A carrier counts as spread if under about half of it lies in a sphere of 15 atoms' volume. So small a cell can't hold a shallow, hydrogen-like state. A state with no unpaired electron is spin-restricted. Each method has its own state of each charge, which is the lowest that it found, except that one with a spread carrier has to be 0.7 eV lower to count, and one with a carrier trapped elsewhere 0.5 eV. Charges that weren't tried can be lower, as the film itself can trap further carriers. A bond is any contact within 0.45 Å of the covalent radii's sum that no third atom bridges at over 80°. Formation energies have the Fermi level at the method's own valence edge, and exchange atoms with hcp Cd and Si. They leave out what the glass itself gained, where undoing the defect shows a gain. If the Cd held all the change, its formal valence would be the charge plus 4. An atom's spin or share is that in its Voronoi cell.", "charges_tried": ["0", "−1", "−2"], "site": "2 of 6", "place_angstrom": [9.19, 3.06, 0.0], "bonds_of_the_Si_that_was_there_in_r2scan": "O at 1.60, O at 1.62, O at 1.63, O at 1.64 Å", "the_host_cells_atoms_by_number_of_bonds_in_r2scan": {"Hf": {"5": 3, "6": 8, "7": 5, "8": 2}, "O": {"2": 35, "3": 32, "4": 5}, "Si": {"4": 18}}, "structure_before_relaxing_made_from_the_r2scan_host": {"lattice_angstrom": [[11.216, -0.168, -0.146], [-0.168, 11.274, -0.493], [-0.139, -0.49, 11.715]], "positions_angstrom": {"Hf1": [1.93, 1.25, 8.39], "Hf2": [2.91, 9.06, 1.54], "Hf3": [10.09, 8.39, 4.92], "Hf4": [0.16, 4.84, 1.02], "Hf5": [9.53, 5.81, 10.0], "Hf6": [2.87, 10.13, 9.76], "Hf7": [6.29, 4.38, 2.33], "Hf8": [3.73, 6.86, 9.02], "Hf9": [10.75, 9.46, 1.72], "Hf10": [5.75, 0.67, 1.84], "Hf11": [1.45, 8.65, 7.02], "Hf12": [9.83, 2.53, 3.53], "Hf13": [9.43, 9.12, 8.58], "Hf14": [6.83, 5.53, 8.17], "Hf15": [1.08, 7.36, 10.75], "Hf16": [6.08, 7.21, 0.32], "Hf17": [0.97, 0.13, 5.03], "Hf18": [6.47, 8.53, 9.3], "O19": [9.74, 5.62, 2.14], "O20": [7.27, 0.01, 6.18], "O21": [1.06, 9.47, 5.3], "O22": [1.35, 10.7, 2.19], "O23": [5.61, 6.73, 10.04], "O24": [9.31, 8.12, 2.23], "O25": [11.22, 6.27, -0.28], "O26": [7.49, 9.39, 7.6], "O27": [4.58, 8.04, 1.12], "O28": [2.6, 1.83, 1.89], "O29": [9.45, 2.21, 8.17], "O30": [4.78, 4.81, 3.42], "O31": [7.71, 4.03, 3.76], "O32": [6.89, 4.81, 6.34], "O33": [3.09, 2.79, 7.92], "O34": [0.94, 1.02, 6.74], "O35": [7.64, 3.45, 0.33], "O36": [2.51, 5.75, 4.5], "O37": [10.19, -0.3, 8.95], "O38": [7.93, 9.89, 9.94], "O39": [8.47, 1.25, 4.09], "O40": [7.17, 4.47, 9.86], "O41": [9.7, 3.88, 11.03], "O42": [3.83, 0.64, 9.33], "O43": [7.16, 6.43, 2.04], "O44": [5.62, 9.14, 5.75], "O45": [0.48, 1.97, 9.48], "O46": [6.55, 2.37, 5.43], "O47": [9.89, 2.95, 1.48], "O48": [4.76, 4.96, 8.35], "O49": [11.25, 4.01, 7.08], "O50": [0.69, 6.78, 6.68], "O51": [2.0, 0.77, -0.49], "O52": [8.05, 7.11, 8.97], "O53": [5.71, 2.35, 10.27], "O54": [11.26, 1.35, 3.76], "O55": [1.95, -0.84, 8.53], "O56": [7.51, 0.28, 1.08], "O57": [3.42, 7.96, 6.87], "O58": [9.55, 10.2, 0.39], "O59": [0.28, 7.05, 3.86], "O60": [8.51, 6.8, -0.02], "O61": [8.97, 4.82, 8.13], "O62": [2.76, 0.8, 4.42], "O63": [4.92, 6.66, 5.15], "O64": [4.0, 4.26, 5.93], "O65": [10.4, 7.92, 9.88], "O66": [4.52, 8.95, 9.31], "O67": [2.79, 6.28, 10.58], "O68": [2.41, 8.95, 11.32], "O69": [0.91, 8.43, 1.08], "O70": [9.02, 3.35, 5.86], "O71": [3.8, 10.9, 1.83], "O72": [0.2, 5.91, 9.16], "O73": [5.77, 7.29, 7.58], "O74": [6.1, 0.27, 3.76], "O75": [1.98, 8.13, 9.0], "O76": [10.45, 9.96, 3.64], "O77": [1.57, 5.7, 2.08], "O78": [9.32, 1.36, 10.7], "O79": [4.89, 0.57, -0.14], "O80": [2.42, 5.34, 7.86], "O81": [9.3, 6.49, 4.73], "O82": [10.82, 4.25, 3.93], "O83": [3.54, 2.85, -0.38], "O84": [6.97, 9.04, -0.13], "O85": [8.25, 8.99, 5.14], "O86": [5.72, 2.57, 1.97], "O87": [-0.79, 8.85, 7.06], "O88": [5.74, 5.06, 0.31], "O89": [2.63, 7.98, 3.17], "O90": [1.11, 3.29, 0.37], "Si91": [7.08, 0.92, 4.85], "Si92": [2.23, 2.15, 0.32], "Si93": [10.29, 5.73, 3.76], "Si94": [7.47, 3.69, 5.36], "Si95": [4.91, 7.8, 6.26], "Si96": [8.21, -0.95, 0.35], "Si97": [8.7, 6.79, 1.59], "Si98": [3.6, 4.21, 7.48], "Si99": [6.42, 3.61, 10.97], "Si100": [4.05, 5.35, 4.75], "Si101": [7.13, 9.71, 6.02], "Si102": [10.17, 1.27, 9.29], "Si103": [1.81, 6.64, 3.36], "Si104": [4.61, 1.87, -1.09], "Si105": [2.7, 0.56, 2.85], "Si106": [0.77, 5.55, 7.69], "Si107": [9.69, 3.58, 7.34], "Cd108": [9.19, 3.06, 0.0]}}, "gap_in_hse06_ev": 6.01, "gap_in_r2scan_ev": 4.84, "levels": [{"charges": "0/−1", "above_valence_edge_in_hse06_ev": 2.65, "below_conduction_edge_in_hse06_ev": 3.36, "above_valence_edge_in_r2scan_ev": 1.58, "notes_on_hse06": ["Here a carrier lies mainly on the film's atoms beyond the defect's first neighbours at charge −1, in a trap that the film has anyway or that the defect made."]}, {"charges": "−1/−2", "above_valence_edge_in_hse06_ev": 1.58, "below_conduction_edge_in_hse06_ev": 4.43, "above_valence_edge_in_r2scan_ev": 0.91, "notes_on_hse06": ["Here a carrier lies mainly on the film's atoms beyond the defect's first neighbours at charge −1, in a trap that the film has anyway or that the defect made."]}, {"charges": "0/−2", "above_valence_edge_in_hse06_ev": 2.12, "below_conduction_edge_in_hse06_ev": 3.89, "above_valence_edge_in_r2scan_ev": 1.24}], "vertical_levels": [{"from_charge": "0", "to_charge": "−1", "above_valence_edge_in_hse06_ev": 5.99, "below_conduction_edge_in_hse06_ev": 0.02}], "states_in_hse06": [{"charge": "0", "unpaired_electrons": 0, "carriers": "on or beside the defect", "lowest_of_the_charges_tried_at_fermi_levels": "below 2.12 eV", "formation_energy_in_r2scan_ev": 7.01, "bonds_of_the_added_Cd": "O at 2.11, O at 2.15, O at 2.18, O at 2.27 Å", "new_bonds_between_anions": ["O41–O78 at 1.43 Å"], "other_minima": [{"uncorrected_energy_over_this_in_hse06_ev": 0.41, "unpaired_electrons": 0, "carriers": "some trapped elsewhere in the film"}], "unpaired_electrons_tried_in_either_method": [0, 2], "starts": {"HSE06": 2, "r²SCAN": 36}, "largest_force_ev_per_angstrom": 0.027, "relaxed_positions_of_atoms_that_moved_over_0.15_angstrom": {"Hf1": [2.15, 1.29, 8.54], "Hf3": [10.33, 8.33, 5.14], "Hf4": [0.04, 4.68, 0.99], "Hf5": [9.33, 5.58, 9.99], "Hf6": [3.09, 10.17, 9.82], "Hf11": [1.67, 8.76, 7.08], "Hf12": [9.98, 2.62, 3.77], "Hf13": [9.61, 9.49, 8.65], "Hf15": [0.91, 7.38, 10.71], "Hf17": [1.11, 0.08, 5.15], "Hf18": [6.61, 8.46, 9.28], "O20": [7.49, -0.03, 6.1], "O21": [1.3, 9.41, 5.28], "O24": [9.2, 8.11, 2.07], "O25": [10.99, 6.18, -0.35], "O26": [7.62, 9.48, 7.67], "O27": [4.57, 8.18, 1.0], "O28": [2.5, 1.74, 1.73], "O29": [9.61, 2.24, 7.87], "O30": [4.66, 4.85, 3.36], "O31": [7.51, 4.13, 3.8], "O32": [6.74, 4.67, 6.41], "O34": [1.2, 0.88, 6.89], "O35": [7.65, 3.81, 0.72], "O37": [10.24, 0.09, 9.34], "O39": [8.45, 1.34, 3.91], "O41": [9.9, 3.62, 10.73], "O42": [4.12, 0.74, 9.34], "O44": [5.79, 9.13, 5.78], "O45": [0.66, 2.35, 9.29], "O47": [10.25, 2.95, 1.82], "O49": [11.16, 4.24, 6.94], "O50": [0.61, 7.01, 6.64], "O51": [2.11, 1.03, -0.86], "O53": [6.04, 2.26, 10.55], "O54": [11.27, 1.33, 4.13], "O55": [2.29, -0.82, 8.57], "O57": [3.57, 7.97, 6.94], "O58": [9.53, 10.36, 0.56], "O60": [8.39, 6.62, -0.01], "O61": [8.85, 4.76, 8.05], "O65": [10.54, 8.36, 9.93], "O68": [2.26, 9.09, 11.27], "O70": [8.94, 3.4, 5.73], "O72": [-0.01, 6.1, 9.08], "O73": [5.95, 7.28, 7.54], "O74": [6.19, 0.1, 3.77], "O76": [10.56, 9.83, 3.75], "O77": [1.4, 5.61, 2.08], "O78": [9.49, 2.28, 10.47], "O82": [10.88, 4.38, 4.1], "O83": [3.75, 2.9, -0.33], "O85": [8.47, 8.92, 5.3], "O87": [-0.54, 9.22, 7.18], "O89": [2.62, 7.9, 2.99], "O90": [1.25, 3.4, 0.21], "Si92": [2.34, 2.26, 0.19], "Si99": [6.58, 3.66, 11.16], "Si101": [7.3, 9.69, 6.05], "Si102": [10.38, 1.67, 9.16], "Si104": [4.82, 1.89, -1.02], "Si106": [0.66, 5.75, 7.64], "Si107": [9.66, 3.69, 7.17], "Cd108": [8.78, 1.95, 0.69]}}, {"charge": "−1", "unpaired_electrons": 1, "carriers": "some trapped elsewhere in the film", "formation_energy_in_r2scan_ev": 8.58, "correction_included_in_hse06_ev": 0.09, "bonds_of_the_added_Cd": "O at 2.15, O at 2.18, O at 2.21, O at 2.26 Å", "atoms_with_most_spin": [{"atom": "O37", "spin": 0.8, "from_the_added_atom_angstrom": 4.5, "bonds": "Hf at 1.99, Hf at 2.23 Å"}], "other_minima": [{"uncorrected_energy_over_this_in_hse06_ev": 0.22, "unpaired_electrons": 1}, {"uncorrected_energy_over_this_in_hse06_ev": 0.97, "unpaired_electrons": 1, "carriers": "on or beside the defect"}], "unpaired_electrons_tried_in_either_method": [1], "starts": {"HSE06": 3, "r²SCAN": 13}, "largest_force_ev_per_angstrom": 0.044, "relaxed_positions_of_atoms_that_moved_over_0.15_angstrom": {"Hf1": [1.99, 1.29, 8.55], "Hf2": [2.86, 9.03, 1.39], "Hf3": [10.31, 8.32, 5.2], "Hf4": [-0.02, 4.67, 0.92], "Hf5": [9.32, 5.46, 10.0], "Hf6": [3.13, 10.18, 9.76], "Hf9": [10.72, 9.36, 1.84], "Hf11": [1.67, 8.79, 7.07], "Hf12": [9.96, 2.57, 3.69], "Hf13": [9.79, 9.93, 8.73], "Hf15": [0.88, 7.47, 10.66], "Hf17": [1.13, 0.09, 5.09], "Hf18": [6.71, 8.46, 9.26], "O20": [7.49, -0.04, 6.09], "O21": [1.31, 9.43, 5.28], "O24": [9.21, 8.08, 2.05], "O25": [10.96, 6.21, -0.37], "O26": [7.67, 9.58, 7.7], "O27": [4.61, 8.16, 1.0], "O28": [2.48, 1.69, 1.72], "O29": [9.58, 2.37, 8.11], "O31": [7.57, 4.07, 3.81], "O32": [6.72, 4.61, 6.4], "O34": [1.29, 1.01, 6.74], "O35": [7.66, 3.72, 0.68], "O37": [11.28, 0.02, 8.65], "O38": [8.09, 9.85, 10.04], "O39": [8.45, 1.29, 3.91], "O41": [9.86, 3.45, 10.53], "O42": [4.05, 0.79, 9.33], "O44": [5.79, 9.15, 5.82], "O45": [0.69, 2.55, 9.38], "O46": [6.51, 2.21, 5.36], "O47": [10.18, 2.96, 1.75], "O48": [4.62, 5.08, 8.35], "O49": [11.12, 4.28, 6.95], "O50": [0.57, 7.04, 6.63], "O51": [2.09, 1.0, -0.86], "O52": [8.03, 6.91, 9.12], "O53": [5.99, 2.27, 10.52], "O54": [11.27, 1.27, 3.97], "O55": [2.42, -0.81, 8.46], "O57": [3.58, 7.94, 6.96], "O58": [9.55, 10.35, 0.62], "O60": [8.38, 6.54, 0.0], "O61": [8.81, 4.83, 8.0], "O64": [3.87, 4.38, 5.95], "O65": [10.7, 8.69, 9.89], "O66": [4.69, 8.91, 9.37], "O67": [2.66, 6.41, 10.68], "O68": [2.3, 9.12, 11.25], "O72": [-0.07, 6.19, 9.07], "O73": [6.0, 7.28, 7.52], "O74": [6.2, 0.06, 3.73], "O76": [10.55, 9.79, 3.78], "O77": [1.33, 5.55, 2.05], "O78": [9.79, 0.81, 10.23], "O80": [2.25, 5.47, 7.87], "O82": [10.84, 4.32, 4.12], "O83": [3.71, 2.91, -0.29], "O84": [7.09, 8.96, -0.08], "O85": [8.44, 8.89, 5.32], "O86": [5.66, 2.46, 2.07], "O87": [-0.58, 9.26, 7.22], "O89": [2.61, 7.83, 2.92], "O90": [1.2, 3.35, 0.25], "Si91": [7.16, 0.83, 4.76], "Si92": [2.31, 2.23, 0.18], "Si94": [7.34, 3.59, 5.35], "Si98": [3.43, 4.33, 7.49], "Si99": [6.56, 3.64, 11.16], "Si101": [7.31, 9.7, 6.09], "Si102": [10.36, 2.18, 9.54], "Si103": [1.73, 6.55, 3.23], "Si104": [4.76, 1.91, -1.03], "Si106": [0.62, 5.79, 7.65], "Si107": [9.64, 3.69, 7.2], "Cd108": [8.91, 1.94, 0.34]}}, {"charge": "−2", "unpaired_electrons": 0, "lowest_of_the_charges_tried_at_fermi_levels": "above 2.12 eV", "formation_energy_in_r2scan_ev": 9.5, "correction_included_in_hse06_ev": 0.2, "bonds_of_the_added_Cd": "O at 2.14, O at 2.20, O at 2.24, O at 2.35, O at 2.45 Å", "unpaired_electrons_tried_in_either_method": [0], "starts": {"HSE06": 2, "r²SCAN": 10}, "largest_force_ev_per_angstrom": 0.011, "relaxed_positions_of_atoms_that_moved_over_0.15_angstrom": {"Hf1": [2.21, 1.26, 8.43], "Hf3": [10.22, 8.36, 5.09], "Hf4": [-0.03, 4.67, 0.84], "Hf5": [9.35, 5.44, 10.08], "Hf6": [3.05, 10.12, 9.72], "Hf12": [9.94, 2.59, 3.65], "Hf13": [9.68, 9.78, 8.59], "Hf15": [0.88, 7.5, 10.67], "Hf17": [1.18, 0.11, 5.03], "Hf18": [6.66, 8.44, 9.26], "O21": [1.23, 9.45, 5.31], "O25": [10.99, 6.34, -0.34], "O26": [7.62, 9.53, 7.65], "O28": [2.44, 1.71, 1.61], "O32": [6.74, 4.66, 6.37], "O33": [3.31, 2.86, 8.04], "O34": [1.59, 1.04, 6.64], "O35": [7.59, 3.7, 0.68], "O37": [10.57, -0.05, 7.92], "O38": [8.06, 9.76, 10.0], "O39": [8.46, 1.29, 3.94], "O41": [9.71, 3.67, 10.84], "O42": [4.15, 0.64, 9.28], "O45": [0.61, 2.19, 9.13], "O46": [6.5, 2.25, 5.34], "O47": [10.24, 2.93, 1.72], "O48": [4.69, 5.1, 8.35], "O49": [11.14, 4.15, 7.04], "O51": [2.1, 0.99, -0.95], "O52": [8.0, 6.94, 9.09], "O53": [5.99, 2.25, 10.48], "O54": [11.26, 1.33, 4.08], "O55": [2.24, -0.84, 8.47], "O56": [7.55, 0.4, 0.88], "O58": [9.52, 10.32, 0.57], "O60": [8.36, 6.65, 0.02], "O61": [8.83, 4.83, 8.03], "O62": [2.82, 0.93, 4.2], "O64": [3.86, 4.38, 5.95], "O65": [10.78, 8.72, 9.82], "O67": [2.68, 6.42, 10.69], "O68": [2.32, 9.13, 11.27], "O72": [-0.01, 6.14, 9.09], "O73": [5.96, 7.28, 7.52], "O74": [6.21, 0.08, 3.69], "O76": [10.54, 9.86, 3.72], "O77": [1.34, 5.59, 2.0], "O78": [9.77, 0.55, 10.12], "O80": [2.29, 5.34, 7.98], "O82": [10.81, 4.33, 4.13], "O83": [3.72, 2.87, -0.43], "O86": [5.61, 2.46, 2.07], "O87": [-0.66, 8.89, 7.18], "O89": [2.59, 7.88, 2.97], "O90": [1.22, 3.4, 0.07], "Si92": [2.3, 2.24, 0.07], "Si99": [6.52, 3.64, 11.15], "Si102": [10.42, 1.29, 8.82], "Si103": [1.72, 6.56, 3.2], "Si104": [4.8, 1.85, -1.09], "Si105": [2.68, 0.56, 2.67], "Si106": [0.67, 5.67, 7.7], "Cd108": [9.06, 2.14, 0.04]}}]}